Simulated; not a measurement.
{"series": "Al in place of Au at the dislocations of Au", "what_changes": "the dislocation", "about": "These values are gathered from the members' own records, and the series may have further members that aren't given here. A pair of members is compared in the methods that have both. The methods disagree on it if two put it in opposite orders, each by more than any stated margin, and it's otherwise too close to tell if one is within that margin. Signs are counted likewise. A percentage is null where the mean size is within the margin. Agreement between methods doesn't show that they're right.", "quantities": [{"quantity": "the binding energy at the best place found, in eV (positive for attraction)", "methods_and_checks": ["Plane-wave PAW DFT, on periodic arrays of dislocations 1 to 4 nm apart. PBEsol relaxed the structures, or RPBE those of Fe, Co and Ni, and the other methods are single points. This kind of calculation narrowly missed its check against measurements. r²SCAN gave 9 of 13 bindings within a factor of 1.5 (median error 18%), while H in Al, N in Fe, O in Ta and Ag in Al were 36 to 70% too weak. Differences between like cases had 13 of 16 signs right, but a median error of 53%, where 50% was allowed. That covers only the hosts Al, Fe, Ni, Cu, Ag, Ta and W."], "members": [{"member": "1/2⟨110⟩ 60° dislocation", "note": "Its record lists doubts.", "PBEsol": 0.17, "r²SCAN": 0.15}, {"member": "1/2⟨110⟩ edge dislocation", "note": "Its record lists doubts.", "PBEsol": 0.2}]}]}